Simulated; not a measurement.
{"formula": "Sr2RhPtIn4", "space_group": "Amm2", "property": "orbital make-up of the electronic states", "method": {"name": "r²SCAN, with Löwdin's projections of the states", "program": "our DFT code", "known_error": "In our tests on 61 crystals, our DFT code and VASP agreed within 0.05 eV on a centre and 1 point on a share nine times in ten, but another choice of orbitals often changes a share by 10 to 60% of itself, and typically moves a centre by 0.1 eV, or by 0.3 for an early metal's d and 0.7 for a metal's p."}, "notes": ["Our DFT code projects the states on free atoms' orbitals, made orthogonal by Löwdin's method, and our own script averages over energy, so counts and shares are approximate.", "A shell's centre is the mean energy of the middle 80% of its filled states, over all its element's atoms, and its marks are the means around their 10% and 90% points. Its count includes its share of the bonds, so a formally empty shell has one too.", "Energies are from the Fermi level, and states are counted down to −12 eV, or −17 for In 5s and In 5p. A shell may have gaps between its marks, so its centre is a mean and needn't be a level. Weight in a distant band can pull a mark far out, and the centre too.", "Densities of states are of both spins, and are converged to about 5%, except beside narrow peaks and in dips. Those at the Fermi level are averaged over about 0.1 eV, so beside a steep edge they take in its tail.", "The rest of the states lies in shells that aren't named, such as most elements' outer s, or in no orbital, as between the atoms. Most metals' empty p shells aren't projected on, so their neighbours' counts and shares take in part of that weight.", "The empty d shell of Sr is projected on for the shares, and not for the counts.", "The d shell of Sr is wide enough to take in part of the neighbours' states, so its weight at the Fermi level can be too high.", "These states are calculated without spin–orbit coupling, which would split In 5p and Pt 5d."], "values": {"filled_shells": {"Rh 4d": {"electrons_per_atom": 8.6, "centre_eV": -1.96, "lower_mark_eV": -3.2, "upper_mark_eV": -0.9}, "Pt 5d": {"electrons_per_atom": 9.2, "centre_eV": -3.21, "lower_mark_eV": -4.4, "upper_mark_eV": -2.0}, "In 5s": {"electrons_per_atom": 1.2, "centre_eV": -5.64, "lower_mark_eV": -7.9, "upper_mark_eV": -1.7}, "In 5p": {"electrons_per_atom": 2.3, "centre_eV": -2.62, "lower_mark_eV": -6.2, "upper_mark_eV": -0.4}}, "states_at_the_fermi_level_per_eV_per_atom": 0.42, "mean_states_per_eV_per_atom_in_ranges_from_the_fermi_level": {"−1.5 to 0 eV": 0.56, "−0.3 to 0 eV": 0.46, "0 to 0.3 eV": 0.4, "0 to 1.5 eV": 0.37}, "shares_at_the_fermi_level_percent": {"In 5p": 47, "Sr 4d": 18, "Rh 4d": 15, "In 5s": 7, "Pt 5d": 5, "the rest": 8}, "states_at_the_fermi_level_per_eV_per_atom_of_its_element": {"Sr 4d": 0.31, "Rh 4d": 0.5, "Pt 5d": 0.18, "In 5s": 0.055, "In 5p": 0.4}}, "structure": {"cell": {"a": 7.958, "b": 4.478, "c": 10.948}, "sites": [["Sr", "2a", 0, 0, 0], ["Sr", "2b", 0.5, 0, 0.1178], ["Rh", "2a", 0, 0, 0.2755], ["Pt", "2b", 0.5, 0, 0.8381], ["In", "4c", 0.1922, 0, 0.714], ["In", "4c", 0.3013, 0, 0.4013]], "relaxed_in": "r²SCAN", "starting_structure": "a calculated one from the Open Quantum Materials Database"}, "ground_state": {"method": "r²SCAN", "program": "our DFT code", "energy_above_hull_meV_per_atom": 0, "magnetic_order": "none"}, "notes_on_the_results": {"notes": ["Within 1.5 eV of the Fermi level the density of states, per eV and atom and averaged over about 0.1 eV, is highest (0.70) at the lower end of that range. Within 1.5 eV of the Fermi level it is lowest (0.25) at +1.35 eV."]}, "run_times": {"this_property": ["Our DFT code, r²SCAN single point with density of states, 2 runs (8 atoms, 405 k-points, 2,304-point k-mesh for the density of states): 51 to 58 s each on 16 vCPUs (AMD EPYC).", "Of these, the runs added for the analysis of the shells (methods run: r²SCAN) used 14 vCPU-minutes.", "Of these, the runs added for the analysis of the Fermi level (methods run: r²SCAN) used 15 vCPU-minutes.", "A calculation may also rest on runs that weren't added for it."]}}